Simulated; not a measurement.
{"formula": "Ti5VC5", "space_group": "C2/m", "property": "relaxed structure and formation energy", "method": {"name": "r²SCAN", "program": "dft", "known_error": "On alloys and other crystals with few anions or none in our tests, it missed measured formation enthalpies by 0.05 eV per atom and volumes by 1.5% on average. Its competing phases and elements may have used any of our builds. Put on one zero, their energies agreed within 0.13 meV per atom in nine of ten, but about one magnetic run in fifty ended in another state."}, "notes": ["A learned potential took the relaxation's first steps, and DFT finished it. No distortion of lower symmetry was looked for, except any that an order of spins or orbitals brings, so the crystal may be unstable against one.", "The hull is built from a list of measured and predicted phases of these elements, in the same method. Most of those were relaxed by a learned potential and then loosely by DFT, which in a few left the potential's cell as it was.", "In our tests the cohesive energies of 22 transition metals missed by 0.4 eV per atom on average, and a compound carries its elements' errors in proportion.", "The states at the Fermi level are averaged over about 0.1 eV.", "A label such as Ti1 counts that element's sites, in the structure's order.", "The formation energy is relative to ω-Ti (lower in r²SCAN than its usual form), bcc V and graphite.", "Our list of phases has no other structure of this formula, so none was compared."], "structure": {"cell": {"a": 9.571, "b": 4.285, "c": 6.08, "beta": 108.56}, "sites": [["Ti", "2a", 0, 0, 0], ["Ti", "4i", 0.323, 0, 0.1719], ["Ti", "4i", 0.3301, 0, 0.6537], ["V", "2c", 0, 0, 0.5], ["C", "2d", 0, 0.5, 0.5], ["C", "4i", 0.1652, 0, 0.3339], ["C", "4i", 0.1649, 0, 0.832]], "relaxed_in": "r²SCAN", "before_relaxation": {"source": "a calculated one from the Alexandria database", "space_group": "C2/m", "cell": {"a": 9.595, "b": 4.297, "c": 6.098, "beta": 108.63}, "sites": [["Ti", "2a", 0, 0, 0], ["Ti", "4i", 0.3231, 0, 0.1716], ["Ti", "4i", 0.3301, 0, 0.6544], ["V", "2c", 0, 0, 0.5], ["C", "2d", 0, 0.5, 0.5], ["C", "4i", 0.1651, 0, 0.3337], ["C", "4i", 0.1654, 0, 0.8321]]}}, "values": {"formation_energy_eV_per_atom": -0.855, "energy_above_hull_meV_per_atom": 75, "cohesive_energy_eV_per_atom": 6.87, "band_gap_eV": 0.0, "states_at_fermi_level_per_eV_per_atom": 0.37, "unenhanced_sommerfeld_coefficient_mJ_per_K2_per_mol_of_atoms": 0.87, "density_g_per_cm3": 4.92, "volume_Å3_per_atom": 10.74, "magnetic_order": "none", "dimensions_of_bonding": 3, "is_polar": false, "nearest_neighbours_Å": {"Ti–C": 2.05, "V–C": 2.13}, "neighbours": {"Ti1": "4 C at 2.14 Å, 10 Ti (2 at 2.93, 4 at 3.08 and 4 at 3.11 Å) and 2 V at 3.04 Å", "Ti2": "5 C at 2.05 to 2.17 Å, 10 Ti at 2.91 to 3.17 Å and 2 V at 3.05 Å", "Ti3": "5 C at 2.08 to 2.18 Å, 9 Ti at 2.91 to 3.17 Å and 3 V (1 at 3.00 and 2 at 3.01 Å)", "V": "6 C (4 at 2.13 and 2 at 2.14 Å) and 12 Ti at 3.00 to 3.05 Å [VC₆ octahedron]", "C1": "4 Ti (2 at 2.12 and 2 at 2.17 Å) and 2 V at 2.14 Å", "C2": "5 Ti (1 at 2.05, 1 at 2.08 and 3 at 2.14 Å) and 1 V at 2.13 Å", "C3": "1 V at 2.13 Å and 5 Ti (2 at 2.14, 2 at 2.15 and 1 at 2.18 Å)"}, "lowest_mixture_of_other_formulas": [{"formula": "Ti6C5", "space_group": "C2/m", "share_of_atoms": 0.833, "formation_energy_eV_per_atom": -0.984, "structure_is_from": "Alexandria"}, {"formula": "V6C5", "space_group": "P3_112", "share_of_atoms": 0.167, "formation_energy_eV_per_atom": -0.662, "structure_is_from": "the Materials Project"}], "energy_above_that_mixture_meV_per_atom": 75}, "notes_on_the_results": {"notes": ["Through its 4 C, Ti1 shares edges with 2 Ti and 2 V, and corners with 12 Ti (Ti–C–Ti 92 to 179°). Through its 5 C, Ti2 shares edges with 6 Ti and 2 V, and corners with 7 Ti (Ti–C–Ti 93 to 180°) and 2 V. Through its 5 C, Ti3 shares edges with 5 Ti and 3 V, and corners with 9 Ti (Ti–C–Ti 92 to 180°). Through its 6 C, V shares edges with 12 Ti, and corners with 4 Ti and 2 V (V–C–V 180°).", "No lower state came from starting with parallel or opposed spins."]}, "run_times": {"relaxation_and_ground_state": ["The learned potential PET-OMat, first guess at the structure, which DFT may not use (11 atoms): 6 s on 4 vCPUs (Intel Xeon).", "r²SCAN single point, 2 runs (11 atoms): 11 s (288 k-points, light settings) and 13 s (72 k-points, spin-polarised) on 4 vCPUs (AMD EPYC).", "r²SCAN single point, 10 runs: from 8 s (11 atoms, 288 k-points, spin-polarised, light settings) to 16 s (22 atoms, 144 k-points, spin-polarised, light settings) on 16 vCPUs (AMD EPYC), summing to 2.0 min.", "r²SCAN relaxation (11 atoms, 288 k-points, 5 steps): 10 s on 16 vCPUs (AMD EPYC).", "r²SCAN single point with band energies (11 atoms, 432 k-points, bands at 506 k-points): 16 s on 16 vCPUs (AMD EPYC).", "Together these used 41 vCPU-minutes."]}}